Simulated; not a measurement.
{"formula": "Pd2AuSb", "space_group": "Fm-3m", "property": "plasma frequency and Fermi velocity", "method": {"name": "r²SCAN", "program": "The DFT code and BoltzTraP2 26.3.1", "known_error": "In our tests on 28 metals, its plasma frequencies missed the measured ones by 13% in the median and were mostly too high, most of all in the magnets Fe and FeSn, at 1.7 and 2.6 times the measured."}, "notes": ["BoltzTraP2 interpolated the bands from 104 irreducible k-points. The sums over the Fermi surface are at 300 K, without spin–orbit coupling. The plasma frequency is Drude's, unscreened. All electrons are taken to have one mean free path λ, which isn't calculated. Correlations that make electrons heavier are left out."], "values": {"plasma_frequency_eV": 6.48, "rms_fermi_velocity_1e5_m_per_s": 9.47, "resistivity_times_mean_free_path_1e-16_ohm_m2": 11.1}, "structure": {"cell": {"a": 6.515}, "sites": [["Pd", "8c", 0.25, 0.25, 0.25], ["Au", "4a", 0, 0, 0], ["Sb", "4b", 0.5, 0.5, 0.5]], "relaxed_in": "r²SCAN", "starting_structure": "a calculated one from the Alexandria database"}, "ground_state": {"method": "r²SCAN", "program": "dft", "energy_above_hull_meV_per_atom": 65, "magnetic_order": "none"}, "notes_on_the_results": {"notes": ["On their own k-mesh, these sums have 0.31 states per eV and atom at the Fermi level."]}, "run_times": {"this_property": ["r²SCAN single point with band energies, 3 runs (4 atoms, 9×9×9 k-mesh): from 5 s (bands at 45 k-points) to 9 s (bands at 104 k-points) on 4 vCPUs, summing to 22 s.", "BoltzTraP2, band interpolation and Boltzmann transport, 2 runs (4 atoms, 3 bands): 9 s (45 irreducible k-points) and 9 s (104 irreducible k-points) on 4 vCPUs (AMD EPYC).", "Together these used 2.7 vCPU-minutes."]}}